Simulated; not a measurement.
{"formula": "Ba9Mg4N", "space_group": "I4/m", "property": "orbital make-up of the electronic states", "method": {"name": "r²SCAN, with Löwdin's projections of the states", "program": "our DFT code", "known_error": "In our tests on 61 crystals, our DFT code and VASP agreed within 0.05 eV on a centre and 1 point on a share nine times in ten, but another choice of orbitals often changes a share by 10 to 60% of itself, and typically moves a centre by 0.1 eV, or by 0.3 for an early metal's d and 0.7 for a metal's p."}, "notes": ["Our DFT code projects the states on free atoms' orbitals, made orthogonal by Löwdin's method, and our own script averages over energy, so counts and shares are approximate.", "A shell's centre is the mean energy of the middle 80% of its filled states, over all its element's atoms, and its marks are the means around their 10% and 90% points. Its count includes its share of the bonds, so a formally empty shell has one too.", "What a shell has below the lowest energy that is counted, as in the 2s bands of N, O and F, is left out, so its count can be short.", "Energies are from the Fermi level, and states are counted down to −12 eV, or −17 for Ba 5p. A shell may have gaps between its marks, so its centre is a mean and needn't be a level. Weight in a distant band can pull a mark far out, and the centre too.", "Densities of states are of both spins, and are converged to about 5%, except beside narrow peaks and in dips. Those at the Fermi level are averaged over about 0.1 eV, so beside a steep edge they take in its tail.", "The rest of the states lies in shells that aren't named, such as most elements' outer s, or in no orbital, as between the atoms. Most metals' empty p shells aren't projected on, so their neighbours' counts and shares take in part of that weight.", "The empty d shell of Ba is projected on for the shares, and not for the counts.", "The d shell of Ba is wide enough to take in part of the neighbours' states, so its weight at the Fermi level can be too high.", "These states are calculated without spin–orbit coupling, which would split Ba 5p."], "caution": "The crystal's structure or ground state is in some doubt; see the notes after the results.", "structure": {"cell": {"a": 14.414, "c": 6.143}, "sites": [["Ba", "2a", 0, 0, 0], ["Ba", "8h", 0.1036, 0.3678, 0], ["Ba", "8h", 0.3345, 0.5839, 0], ["Mg", "8h", 0.1255, 0.7609, 0], ["N", "2b", 0, 0, 0.5]], "relaxed_in": "r²SCAN", "starting_structure": "a calculated one, made by putting other elements into a structure from the Materials Project or the Crystallography Open Database and relaxing it with the learned potential PET-OMat"}, "values": {"filled_shells": {"Ba 5p": {"electrons_per_atom": 6.0, "centre_eV": -14.42, "lower_mark_eV": -14.7, "upper_mark_eV": -13.9}, "N 2p": {"electrons_per_atom": 4.8, "centre_eV": -1.89, "lower_mark_eV": -2.4, "upper_mark_eV": -1.3}}, "states_at_the_fermi_level_per_eV_per_atom": 0.76, "mean_states_per_eV_per_atom_in_ranges_from_the_fermi_level": {"−1.5 to 0 eV": 0.71, "−0.3 to 0 eV": 0.94, "0 to 0.3 eV": 0.79, "0 to 1.5 eV": 1.1}, "shares_at_the_fermi_level_percent": {"Ba 5d": 69, "N 2p": 1, "the rest": 30}, "states_at_the_fermi_level_per_eV_per_atom_of_its_element": {"Ba 5d": 0.82, "N 2p": 0.1}}, "ground_state": {"method": "r²SCAN", "program": "our DFT code", "energy_above_hull_meV_per_atom": 50, "magnetic_order": "antiferromagnetic", "kind_of_order_is_decided_in_this_method": false}, "notes_on_the_results": {"notes": ["Within 1.5 eV of the Fermi level the density of states, per eV and atom and averaged over about 0.1 eV, is highest (1.36) at +0.45 eV. Within 1.5 eV of the Fermi level it is lowest (0.13) at the lower end of that range.", "The remaining notes are on the crystal's structure and ground state.", "The magnetic order is undecided, since the lowest states are too close to rank with confidence. Only some starts reach its moments, and DFT often gives such a metal moments that the real one lacks, so this one's may not be real.", "In its magnetic order, a distortion strains the crystal by up to 1.5% and shifts atoms by up to 0.09 Å, which is averaged out in the structure that is given."]}, "run_times": {"this_property": ["Our DFT code, r²SCAN single point with density of states, 2 runs (14 atoms, 7×7×7 k-mesh, 12×12×12 k-mesh for the density of states, spin-polarised): 40 to 43 min each on 16 vCPUs (AMD EPYC).", "Our DFT code, r²SCAN single point with density of states, 2 runs (14 atoms, 7×7×7 k-mesh, 12×12×12 k-mesh for the density of states, spin-polarised): 35 to 37 min each on 32 vCPUs (AMD EPYC).", "Together these used 61 vCPU-hours.", "Of these, the runs added for the analysis of the shells (methods run: r²SCAN) used 29 vCPU-hours.", "Of these, the runs added for the analysis of the Fermi level (methods run: r²SCAN) used 31 vCPU-hours.", "A calculation may also rest on runs that weren't added for it."]}}